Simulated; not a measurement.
{"formula": "HfSnO4", "space_group": "I-4m2", "property": "quasiparticle band gap", "method": {"name": "G₀W₀ from r²SCAN, without phonons or spin–orbit coupling, but for the values that name the coupling", "program": "dft", "known_error": "In our tests on 47 oxides of early transition metals, G₀W₀ from r²SCAN was nearly always too wide: by 0.3 eV on average against ten band gaps, and by 1.2 against 37 edges of absorption. With Ti, V or Cr that is probably partly because our basis is incomplete."}, "notes": ["For the gap with spin–orbit coupling, each band edge is moved as the coupling moves it in r²SCAN.", "Excitons absorb light below this gap: by some tens of meV in a covalent semiconductor, by up to several tenths of an eV in an oxide, and by 1 to 4 eV where molecular ions or separate groups, such as NO₂⁻ or VO₄³⁻, hold them.", "The DFT code gives the quasiparticle levels, and our own scripts extrapolate them in plane waves and k-points and interpolate them onto a denser mesh of k-points.", "Coordinates of k are in the reciprocal axes of the conventional cell."], "values": {"band_gap_eV": 5.44, "gap_type": "indirect", "valence_top_at": "zone-boundary point k = (0.5, 0.5, 0.5)", "conduction_bottom_at": "Γ", "least_direct_gap_eV": 5.76, "least_direct_gap_at": "Γ", "numerical_error_eV": 0.07, "quasiparticle_weight_at_valence_top": 0.77, "quasiparticle_weight_at_conduction_bottom": 0.83, "gap_between_the_same_states_in_r²SCAN_eV": 3.84, "gap_between_the_same_states_with_bare_exchange_eV": 13.0, "band_gap_with_spin_orbit_eV": 5.43, "least_direct_gap_with_spin_orbit_eV": 5.76}, "structure": {"cell": {"a": 3.962, "c": 10.615}, "sites": [["Hf", "2a", 0, 0, 0], ["Sn", "2c", 0, 0.5, 0.25], ["O", "4e", 0, 0, 0.202], ["O", "4f", 0, 0.5, 0.0521]], "relaxed_in": "r²SCAN", "starting_structure": "a calculated one from the Alexandria database"}, "ground_state": {"method": "r²SCAN", "program": "dft", "energy_above_hull_meV_per_atom": 75, "band_gap_eV": 3.84, "band_gap_with_spin_orbit_eV": 3.84, "magnetic_order": "none"}, "notes_on_the_results": {"notes": ["On 128 k-points, with the screening and the empty bands cut off at 100 eV, G₀W₀'s gap is an unconverged 5.13 eV. Extrapolating the mesh, from 32 and 128 points, changes that by −0.01 eV. Extrapolating the basis, by runs with harder PAW files and cutoffs of up to 260 eV on a coarser mesh, and by a remainder that is fitted to higher cutoffs in small cells, changes it by +0.31 eV. The numerical error is about ±0.07 eV, mostly from the basis.", "Spin–orbit coupling changes r²SCAN's gap by under 0.02 eV.", "The remaining notes are on the crystal's structure and ground state.", "Another structure of this formula, one from Alexandria in space group I4_1md, lies 26 meV per atom below the crystal."]}, "run_times": {"this_property": ["G₀W₀@r²SCAN quasiparticle energies with their ground state, 6 runs (6 atoms): from 9 s (16 k-points, 221 bands, 100 eV screening cutoff) to 74 s (16 k-points, 829 bands, 260 eV screening cutoff) on 4 vCPUs (AMD EPYC), summing to 2.9 min.", "r²SCAN single point with band energies (6 atoms, 128 k-points, bands at 14 k-points): 6 s on 4 vCPUs (AMD EPYC).", "r²SCAN+SOC single point with band energies (6 atoms, 128 k-points, with a search for the band edges over many further k-points): 7 s on 16 vCPUs (AMD EPYC).", "Together these used 14 vCPU-minutes."]}}